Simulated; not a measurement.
{"series": "Binding of Cl⁻, to give Te(IV) with n × chloride, at a net charge of +4 − n", "what_changes": "the number of ligands, n", "about": "These values are gathered from the members' own records, and the series may have further members that aren't given here. A pair of members is compared in the methods that have both. The methods disagree on it if two put it in opposite orders, each by more than any stated margin, and it's otherwise too close to tell if one is within that margin. Signs are counted likewise. A percentage is null where the mean size is within the margin. Agreement between methods doesn't show that they're right.", "quantities": [{"quantity": "log₁₀ K of binding, with 12 outer waters", "methods_and_checks": ["Single points in def2-TZVPD and SMD water, with any CCSD(T) in a local approximation (DLPNO) and near its basis limit, on B3LYP-D4's structures and vibrations of the lowest forms that a learned potential proposed, at 25 °C. Any CCSD(T) has ωB97M-V's outer waters. All methods share their arrangements, which scatter by about 6 kJ/mol a solute, so small differences between members may be chance. Against 553 binding constants that were measured, or follow from measured constants, ωB97M-V's values with 12 outer waters were 2.5 powers of ten off on average (50% of their mean size), with a mean error of +1.8. The other methods' average misses were: PBE0-D3(BJ) 3.3, r²SCAN-D4 2.9, CCSD(T) 2.5 (on 131). Between like-charged cases that differ only in the ion or the ligand, the 2741 changes were off by 67% of their measured mean size, and 92% of the 1754 of a power of ten or more had the right sign. Within one oxidation state, the 2708 changes were off by 67% of their measured mean size, and 92% of the 1736 of a power of ten or more had the right sign. The check of ωB97M-V, whose marks were 2 powers of ten, 50% and 85%, was missed."], "members": [{"member": "n = 5", "note": "[TeCl₄(H₂O)₂] + Cl⁻ ⇌ [TeCl₅]⁻ + 2 H₂O.", "ωB97M-V": 2.0, "PBE0-D3(BJ)": 0.1, "r²SCAN-D4": -1.3, "CCSD(T)": 4.0}, {"member": "n = 6", "note": "[TeCl₅]⁻ + Cl⁻ ⇌ [TeCl₆]²⁻.", "ωB97M-V": -0.1, "PBE0-D3(BJ)": 2.0, "r²SCAN-D4": 2.4, "CCSD(T)": 1.0}], "agreement": {"margin": 0.5, "all methods": {"on_each_member's_sign": {"agree": 0, "disagree": 1, "too_close_to_tell": 1}, "on_each_pair's_order": {"agree": 0, "disagree": 1}}, "PBE0-D3(BJ) against ωB97M-V": {"on_each_member's_sign": {"agree": 0, "disagree": 0, "too_close_to_tell": 2}, "on_each_pair's_order": {"agree": 0, "disagree": 1}, "mean_difference": 0.1, "mean_absolute_difference_as_percent_of_the_mean_size": 190.5, "mean_absolute_difference_in_changes_between_members_as_percent_of_their_mean_size": 190.5}, "r²SCAN-D4 against ωB97M-V": {"on_each_member's_sign": {"agree": 0, "disagree": 1, "too_close_to_tell": 1}, "on_each_pair's_order": {"agree": 0, "disagree": 1}, "mean_difference": -0.4, "mean_absolute_difference_as_percent_of_the_mean_size": 276.2, "mean_absolute_difference_in_changes_between_members_as_percent_of_their_mean_size": 276.2}, "CCSD(T) against ωB97M-V": {"on_each_member's_sign": {"agree": 1, "disagree": 0, "too_close_to_tell": 1}, "on_each_pair's_order": {"agree": 1, "disagree": 0}, "mean_difference": 1.55, "mean_absolute_difference_as_percent_of_the_mean_size": 147.6, "mean_absolute_difference_in_changes_between_members_as_percent_of_their_mean_size": 42.9}}}, {"quantity": "log₁₀ K of binding, with no outer waters", "methods_and_checks": ["Single points in def2-TZVPD and SMD water, with any CCSD(T) in a local approximation (DLPNO) and near its basis limit, on B3LYP-D4's structures and vibrations of the lowest forms that a learned potential proposed, at 25 °C. Each species' form was chosen by ωB97M-V, allowing for outer waters, and so needn't be its lowest without them, or in another method. Against 553 binding constants that were measured, or follow from measured constants, ωB97M-V's values with no outer waters were 9.3 powers of ten off on average (185% of their mean size), with a mean error of +9.3. The other methods' average misses were: PBE0-D3(BJ) 10.0, r²SCAN-D4 10.1, LC-ωPBE-D3(BJ) 10.4, CCSD(T) 9.1 (on 188). Between like-charged cases that differ only in the ion or the ligand, the 2741 changes were off by 121% of their measured mean size, and 93% of the 1754 of a power of ten or more had the right sign. Within one oxidation state, the 2708 changes were off by 120% of their measured mean size, and 93% of the 1736 of a power of ten or more had the right sign. The check of ωB97M-V, whose marks were 2 powers of ten, 50% and 85%, was missed."], "members": [{"member": "n = 5", "note": "[TeCl₄(H₂O)₂] + Cl⁻ ⇌ [TeCl₅]⁻ + 2 H₂O.", "ωB97M-V": 11.6, "PBE0-D3(BJ)": 12.4, "r²SCAN-D4": 11.8, "LC-ωPBE-D3(BJ)": 12.3, "CCSD(T)": 13.5}, {"member": "n = 6", "note": "[TeCl₅]⁻ + Cl⁻ ⇌ [TeCl₆]²⁻.", "ωB97M-V": 4.4, "PBE0-D3(BJ)": 6.9, "r²SCAN-D4": 8.3, "LC-ωPBE-D3(BJ)": 3.5, "CCSD(T)": 5.5}], "agreement": {"margin": 0.5, "all methods": {"on_each_member's_sign": {"agree": 2, "disagree": 0}, "on_each_pair's_order": {"agree": 1, "disagree": 0}}, "PBE0-D3(BJ) against ωB97M-V": {"on_each_member's_sign": {"agree": 2, "disagree": 0}, "on_each_pair's_order": {"agree": 1, "disagree": 0}, "mean_difference": 1.65, "mean_absolute_difference_as_percent_of_the_mean_size": 20.6, "mean_absolute_difference_in_changes_between_members_as_percent_of_their_mean_size": 23.6}, "r²SCAN-D4 against ωB97M-V": {"on_each_member's_sign": {"agree": 2, "disagree": 0}, "on_each_pair's_order": {"agree": 1, "disagree": 0}, "mean_difference": 2.05, "mean_absolute_difference_as_percent_of_the_mean_size": 25.6, "mean_absolute_difference_in_changes_between_members_as_percent_of_their_mean_size": 51.4}, "LC-ωPBE-D3(BJ) against ωB97M-V": {"on_each_member's_sign": {"agree": 2, "disagree": 0}, "on_each_pair's_order": {"agree": 1, "disagree": 0}, "mean_difference": -0.1, "mean_absolute_difference_as_percent_of_the_mean_size": 10.0, "mean_absolute_difference_in_changes_between_members_as_percent_of_their_mean_size": 22.2}, "CCSD(T) against ωB97M-V": {"on_each_member's_sign": {"agree": 2, "disagree": 0}, "on_each_pair's_order": {"agree": 1, "disagree": 0}, "mean_difference": 1.5, "mean_absolute_difference_as_percent_of_the_mean_size": 18.8, "mean_absolute_difference_in_changes_between_members_as_percent_of_their_mean_size": 11.1}}}, {"quantity": "the product's shortest bond from the centre to that ligand, in Å", "methods_and_checks": ["B3LYP-D4 in C-PCM water, with no outer waters. Each species' form was chosen by ωB97M-V, allowing for outer waters, and so needn't be its lowest without them, or in another method."], "members": [{"member": "n = 5", "note": "In [TeCl₅]⁻.", "B3LYP-D4": 2.388}, {"member": "n = 6", "note": "In [TeCl₆]²⁻.", "B3LYP-D4": 2.598}]}]}